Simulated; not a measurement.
{"formula": "CaPd2SiP", "space_group": "I4mm", "property": "relaxed structure and formation energy", "method": {"name": "r²SCAN", "program": "dft", "known_error": "On compounds other than oxides and halides in our tests, it missed measured formation enthalpies by 0.06 eV per atom and volumes by 1.6% on average. Its competing phases and elements may have used any of our builds. Put on one zero, their energies agreed within 0.13 meV per atom in nine of ten, but about one magnetic run in fifty ended in another state."}, "notes": ["A learned potential took the relaxation's first steps, and DFT finished it. No distortion of lower symmetry was looked for, except any that an order of spins or orbitals brings, so the crystal may be unstable against one.", "The hull is built from a list of measured and predicted phases of these elements, in the same method. Most of those were relaxed by a learned potential and then loosely by DFT, which in a few left the potential's cell as it was.", "In our tests the cohesive energies of 22 transition metals missed by 0.4 eV per atom on average, and a compound carries its elements' errors in proportion.", "The states at the Fermi level are averaged over about 0.1 eV.", "Our list of phases has no other structure of this formula, so none was compared."], "structure": {"cell": {"a": 4.133, "c": 9.903}, "sites": [["Ca", "2a", 0, 0, 0], ["Pd", "4b", 0, 0.5, 0.2489], ["Si", "2a", 0, 0, 0.3797], ["P", "2a", 0, 0, 0.6052]], "relaxed_in": "r²SCAN", "before_relaxation": {"source": "a calculated one from the Open Quantum Materials Database", "space_group": "I4mm", "cell": {"a": 4.178, "c": 9.867}, "sites": [["Ca", "2a", 0, 0, 0], ["Pd", "4b", 0, 0.5, 0.2499], ["Si", "2a", 0, 0, 0.3812], ["P", "2a", 0, 0, 0.609]]}}, "values": {"formation_energy_eV_per_atom": -0.911, "energy_above_hull_meV_per_atom": 26, "cohesive_energy_eV_per_atom": 4.58, "band_gap_eV": 0.0, "states_at_fermi_level_per_eV_per_atom": 0.38, "unenhanced_sommerfeld_coefficient_mJ_per_K2_per_mol_of_atoms": 0.9, "density_g_per_cm3": 6.13, "volume_Å3_per_atom": 16.91, "magnetic_order": "none", "dimensions_of_bonding": 3, "is_polar": true, "nearest_neighbours_Å": {"Si–P": 2.23, "Pd–Si": 2.44, "Ca–P": 3.1}, "neighbours": {"Ca": "4 P at 3.10 Å [CaP₄, all to one side, with angles of 84 and 141°]", "Pd": "2 Si at 2.44 Å, 2 P at 2.51 Å and 4 Pd at 2.92 Å", "Si": "1 P at 2.23 Å and 4 Pd at 2.44 Å", "P": "1 Si at 2.23 Å, 4 Pd at 2.51 Å and 4 Ca at 3.10 Å"}, "shortest_distances_of_other_pairs_Å": {"Ca–Si": 3.16, "Ca–Pd": 3.22}, "lowest_mixture_of_other_formulas": [{"formula": "Pd2Si", "space_group": "P-62m", "share_of_atoms": 0.5, "formation_energy_eV_per_atom": -0.683, "structure_is_from": "the Materials Project"}, {"formula": "Ca4SiP4", "space_group": "P-43n", "share_of_atoms": 0.3, "formation_energy_eV_per_atom": -1.228, "structure_is_from": "the Materials Project"}, {"formula": "CaPdP", "space_group": "Pmc2_1", "share_of_atoms": 0.2, "formation_energy_eV_per_atom": -1.133, "structure_is_by_analogy": true}], "energy_above_that_mixture_meV_per_atom": 26}, "notes_on_the_results": {"notes": ["Through its 4 P, Ca shares edges with 4 Ca, and corners with 4 Ca (Ca–P–Ca 141°). That count leaves out Pd and Si.", "The formation energy is relative to fcc Ca, fcc Pd (ferromagnetic in r²SCAN, unlike the real metal; the moments lower that metal by about 10 meV per Pd atom), diamond Si and black P (measured enthalpies usually start from red P or else from white P, which lies higher).", "No lower state came from starting with parallel spins."]}, "run_times": {"relaxation_and_ground_state": ["The learned potential PET-MAD, first guess at the structure, which DFT may not use (5 atoms): 14 s on 4 vCPUs (Intel Xeon).", "r²SCAN single point, 5 runs (5 atoms): from 6 s (128 k-points, spin-polarised) to 12 s (400 k-points, spin-polarised, light settings) on 4 vCPUs (AMD EPYC), summing to 47 s.", "r²SCAN relaxation (5 atoms, 512 k-points, 5 steps): 14 s on 4 vCPUs (AMD EPYC).", "r²SCAN single point with band energies (5 atoms, 512 k-points, bands at 284 k-points): 19 s on 4 vCPUs (AMD EPYC).", "Together these used 6.3 vCPU-minutes."]}}